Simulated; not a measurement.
{"reaction": "LaCp2(iBu) → LaCp2 + iBu", "what": "Loss of iBu from bis(cyclopentadienyl)(isobutyl)lanthanum as a radical, in the gas", "ligands": {"Cp": "cyclopentadienyl", "iBu": "isobutyl"}, "about": "Each species is calculated as one uncharged molecule in vacuum, in its lowest form found, whatever its form in a real solid, liquid or vapour. Molecules are chosen to fill series, and some have never been made.", "series": ["Loss of iBu from MCp2(iBu) as a radical, in the gas", "Loss of X from LaCp2X as a radical, in the gas", "Loss of iBu from La(iBu)Z2 as a radical, in the gas"], "method": {"program": "The DFT code, in Gaussian basis sets, with all electrons and scalar relativity (X2C).", "structures": "Shapes, conformers and spins were searched with the learned potential OrbMol-v2. The lowest few of each spin were then relaxed in PBE0-D3(BJ), which also gave the harmonic vibrations. That used x2c-TZVPPall on C and H, and the energies' basis on other atoms.", "energies": "Single points on those structures, each with a search for lower electronic states, in x2c-TZVPPall (quadruple zeta from K on) with added diffuse functions, and with no counterpoise correction. Open shells are unrestricted, and so is a singlet where that lowers it. Each species has the spin that is lowest in ωB97M-V, which is the main method. ωB97M(2) is a double hybrid. Its second-order term can fail badly for a partly filled d shell, above all in the first row.", "CCSD(T)": "On restricted Hartree–Fock orbitals, in x2c-TZVPPall, plus MP2's change on going to x2c-QZVPPall with added diffuse functions. Hf to Hg instead have cc-pwCVTZ-PP and cc-pwCVQZ-PP, with core potentials. The valence is correlated, with any shells just under it, and the rest is frozen. It isn't extrapolated to a complete basis.", "thermal_terms": "An ideal gas at 1 bar, of rigid rotors with PBE0-D3(BJ)'s unscaled harmonic vibrations. The entropy of modes under about 100 cm⁻¹ is damped by Grimme's formula. Only one conformer counts, so entropies and free energies of floppy molecules are rough. All the methods share these terms, and the spin–orbit shift.", "charges_and_bond_orders": "Intrinsic charges and spin populations come from the DFT code's own form of intrinsic atomic orbitals, and bond orders are Wiberg–Mayer indices in similar orbitals.", "spin_orbit_coupling": "Its shift is that of self-consistent two-component PBE0, in a triple-zeta basis with spin–orbit core potentials on heavy atoms. A light degenerate radical has its first-order lowering instead, and a free F, Cl or Br atom has its hydride's shift plus that lowering (an atom's from the DFT code's built-in PBE atom)."}, "check_against_measurements": "This reaction counts as unchecked, as the check had too few cases like it. On 30 measured transition metals' bond enthalpies (nearly all to F, Cl or methyl, and none of them to Zr or Hf), ωB97M-V is off by a mean of 18 kJ/mol (4.8%), and passes the marks that were set beforehand.", "check_of_the_search": "Of 139 random reactions that were searched again, with 2.5 times the effort and other random starts, 0 of 263 species and 2 of 32 saddles came out over 4 kJ/mol lower. The largest fall in a barrier was 41 kJ/mol (13%). The reaction enthalpies moved by a mean of 0.1 kJ/mol (0.04%). That leaves out 1 whose repeat hadn't ended.", "doubts": ["Some of these results are doubtful; see the notes after them."], "products_less_reactants": {"enthalpy_at_298_K_kJ_per_mol": {"ωB97M-V": 273.3, "PBE0-D3(BJ)": 250.1, "r²SCAN-D4": 239.2, "ωB97M(2)": 265.0, "CCSD(T)": 271.8}, "its_parts_kJ_per_mol": {"ωB97M-V electronic energy": 280.3, "spin–orbit shift": -0.1, "PBE0-D3(BJ) zero-point energy": -7.2, "heating to 298 K": 0.4}, "ωB97M-V_Gibbs_energy_at_1_bar_kJ_per_mol": {"298 K": 214, "500 K": 171, "700 K": 128}, "D3(BJ)_dispersion's_part_of_PBE0's_value_kJ_per_mol": 22.6}, "the_broken_bond_in_PBE0-D3(BJ)": {"ligand": "iBu", "distances_Å": {"La–C": 2.485}, "bond_order": 0.78, "relaxed_force_constant_N_per_m": 120, "ligand's_intrinsic_charge_e": -0.32, "ligand's_Bader_charge_e": -0.58, "electronic_energy_to_part_the_unrelaxed_fragments_kJ_per_mol": 293, "their_relaxation_afterwards_kJ_per_mol": {"the rest": -3, "the ligand": -34}}, "ceilings_on_the_rate": {"method": "A rough ceiling, as no path was searched: the equilibrium constant, times the rate at which the two products would rejoin if every collision of hard spheres 5 Å across did so, and at most kT/h. A barrier to rejoining, a change of spin or the need to line up makes the real rate lower, perhaps by powers of ten. It's the forward rate alone, in the high-pressure limit, so a small molecule at a reactor's pressure can be far slower, and a surface far faster. The rates aren't checked against measurements, and an error of 10 kJ/mol changes one 8-fold at 300 °C. The methods share their entropies, whose error can be tenfold too, and isn't in the spread.", "200 °C": {"log10_of_the_rate_per_s": {"ωB97M-V": -9.8, "PBE0-D3(BJ)": -7.2, "r²SCAN-D4": -6.0, "ωB97M(2)": -8.9, "CCSD(T)": -9.6}, "spread_across_methods_in_powers_of_ten": 3.8, "in_ωB97M-V": {"set_by": "the products' parting", "ΔH_kJ_per_mol": 272, "log10_of_the_prefactor_of_exp(−ΔH/RT)_per_s": 20.2}}, "300 °C": {"log10_of_the_rate_per_s": {"ωB97M-V": -4.5, "PBE0-D3(BJ)": -2.4, "r²SCAN-D4": -1.4, "ωB97M(2)": -3.7, "CCSD(T)": -4.3}, "spread_across_methods_in_powers_of_ten": 3.1, "in_ωB97M-V": {"set_by": "the products' parting", "ΔH_kJ_per_mol": 271, "log10_of_the_prefactor_of_exp(−ΔH/RT)_per_s": 20.2}}, "400 °C": {"log10_of_the_rate_per_s": {"ωB97M-V": -0.7, "PBE0-D3(BJ)": 1.1, "r²SCAN-D4": 1.9, "ωB97M(2)": -0.1, "CCSD(T)": -0.6}, "spread_across_methods_in_powers_of_ten": 2.6, "in_ωB97M-V": {"set_by": "the products' parting", "ΔH_kJ_per_mol": 269, "log10_of_the_prefactor_of_exp(−ΔH/RT)_per_s": 20.2}}}, "species": [{"species": "LaCp2(iBu)", "name": "bis(cyclopentadienyl)(isobutyl)lanthanum", "formula": "C14H19La", "spin": "singlet", "starts_relaxed": {"by the learned potential": 32, "by DFT, until clearly higher": 2}, "in_PBE0-D3(BJ)": {"bonds_to_the_centre": [{"ligand": "Cp", "count": 1, "binds": "by 5 of its 5 possible donor atoms", "distances_Å": {"La–C": [2.794, 2.8, 2.805, 2.818, 2.826]}, "sum_of_those_bonds'_orders": 1.05, "ligand's_intrinsic_charge_e": -0.39}, {"ligand": "Cp", "count": 1, "binds": "by 5 of its 5 possible donor atoms", "distances_Å": {"La–C": [2.768, 2.779, 2.808, 2.81, 2.826]}, "sum_of_those_bonds'_orders": 1.1, "ligand's_intrinsic_charge_e": -0.37}, {"ligand": "iBu", "count": 1, "distances_Å": {"La–C": 2.485}, "bond_order": 0.78, "relaxed_force_constant_N_per_m": 120, "ligand's_intrinsic_charge_e": -0.32}], "angles_degrees": {"C–La–Cp": [104, 108], "Cp–La–Cp": [131]}, "centre's_charge_e": {"intrinsic": 1.08, "Bader": 1.84}, "dipole_moment_D": 2.55, "highest_filled_level_eV": -5.48, "orbital_gap_eV": 4.28, "zero_point_energy_kJ_per_mol": 750.1, "entropy_at_298_K_J_per_mol_K": 556, "strongest_harmonic_infrared_bands_[cm⁻¹,km/mol]": [[784, 439], [1038, 66], [2612, 124], [3030, 50], [3087, 44]], "atoms_Å": "La 0.000 0.000 0.000; C 1.341 2.431 -0.362; C 2.208 1.687 0.468; C 1.598 1.560 1.732; C 0.355 2.216 1.683; C 0.197 2.759 0.390; H 1.534 2.724 -1.385; H 3.186 1.316 0.194; H 2.010 1.049 2.590; H -0.349 2.298 2.498; H -0.646 3.338 0.043; C -2.656 -0.859 -0.303; C -1.969 -1.528 -1.332; C -1.549 -0.565 -2.275; C -1.975 0.699 -1.826; C -2.652 0.519 -0.602; H -3.108 -1.320 0.562; H -1.815 -2.595 -1.403; H -1.020 -0.766 -3.198; H -1.820 1.641 -2.334; H -3.114 1.298 -0.013; C 2.113 -2.380 1.430; C 0.616 -2.550 1.195; C 0.183 -3.994 1.412; C -0.187 -1.520 1.956; H 2.449 -1.351 1.253; H 2.707 -3.042 0.796; H 2.347 -2.602 2.474; H 0.471 -2.410 0.079; H 0.732 -4.689 0.769; H -0.883 -4.109 1.209; H 0.356 -4.277 2.452; H -1.185 -1.881 2.209; H 0.323 -1.204 2.868"}}, {"species": "LaCp2", "name": "bis(cyclopentadienyl)lanthanum", "formula": "C10H10La", "spin": "doublet", "⟨S²⟩_in_ωB97M-V": 0.751, "starts_relaxed": {"by the learned potential": 32, "by DFT, until clearly higher": 2}, "in_PBE0-D3(BJ)": {"bonds_to_the_centre": [{"ligand": "Cp", "count": 1, "binds": "by 5 of its 5 possible donor atoms", "distances_Å": {"La–C": [2.745, 2.759, 2.76, 2.773, 2.783]}, "sum_of_those_bonds'_orders": 1.26, "ligand's_intrinsic_charge_e": -0.35}, {"ligand": "Cp", "count": 1, "binds": "by 5 of its 5 possible donor atoms", "distances_Å": {"La–C": [2.728, 2.752, 2.758, 2.793, 2.802]}, "sum_of_those_bonds'_orders": 1.25, "ligand's_intrinsic_charge_e": -0.35}], "angles_degrees": {"Cp–La–Cp": [129]}, "centre's_charge_e": {"intrinsic": 0.71, "Bader": 1.33}, "centre's_intrinsic_spin_population": 0.95, "dipole_moment_D": 2.79, "highest_filled_level_eV": -3.16, "orbital_gap_eV": 1.9, "zero_point_energy_kJ_per_mol": 436.6, "entropy_at_298_K_J_per_mol_K": 441, "strongest_harmonic_infrared_bands_[cm⁻¹,km/mol]": [[261, 32], [764, 126], [778, 149], [796, 33], [1033, 91]], "atoms_Å": "La 0.000 0.000 0.000; C 1.328 -2.401 0.289; C 1.629 -1.962 -1.016; C 0.455 -2.049 -1.793; C -0.576 -2.543 -0.972; C -0.040 -2.754 0.316; H 2.026 -2.481 1.109; H 2.596 -1.629 -1.365; H 0.362 -1.790 -2.837; H -1.592 -2.738 -1.283; H -0.574 -3.156 1.167; C 0.038 2.046 -1.839; C -0.129 2.722 -0.611; C 1.061 2.590 0.130; C 1.968 1.827 -0.629; C 1.338 1.495 -1.848; H -0.683 1.994 -2.641; H -1.011 3.268 -0.305; H 1.253 3.006 1.110; H 2.974 1.563 -0.339; H 1.782 0.935 -2.658"}}, {"species": "iBu", "name": "isobutyl radical", "formula": "C4H9", "smiles": "[CH2]C(C)C", "spin": "doublet", "⟨S²⟩_in_ωB97M-V": 0.753}], "notes_on_the_results": {"doubts": ["CCSD(T) is unsure for LaCp2, whose T1 diagnostic is 0.070."]}, "run_times": ["search over shapes, conformers and spins, with the learned potential OrbMol-v2, 3 runs (13 to 34 atoms): 25 to 341 s each on 4 vCPUs (AMD EPYC).", "PBE0-D3(BJ) relaxations and vibrations, in the DFT code, 2 runs (21 to 34 atoms): 525 to 861 s each on 16 vCPUs (AMD EPYC).", "single points in four functionals, with PBE0's charges and bond orders, in the DFT code, 2 runs (21 to 34 atoms): 377 to 457 s each on 16 vCPUs (AMD EPYC).", "PBE0-D3(BJ) relaxations and vibrations, in the DFT code (13 atoms): 43 s on 4 vCPUs (AMD EPYC).", "single points in four functionals, with PBE0's charges and bond orders, in the DFT code (13 atoms): 35 s on 4 vCPUs (AMD EPYC).", "PBE0 single points without and with spin–orbit coupling, in the DFT code (34 atoms): 52 s on 16 vCPUs (AMD EPYC).", "CCSD(T) in a triple-zeta basis, and MP2 in a quadruple-zeta one, in the DFT code (34 atoms): 109 s on one H200.", "PBE0 single points without and with spin–orbit coupling, in the DFT code (21 atoms): 123 s on 8 vCPUs (AMD EPYC).", "CCSD(T) in a triple-zeta basis, and MP2 in a quadruple-zeta one, in the DFT code (21 atoms): 235 s on one H100.", "PBE0 single points without and with spin–orbit coupling, in the DFT code (13 atoms): 27 s on 4 vCPUs (AMD EPYC).", "CCSD(T) in a triple-zeta basis, and MP2 in a quadruple-zeta one, in the DFT code (13 atoms): 80 s on 8 vCPUs (AMD EPYC).", "PBE0-D3(BJ) single points of the two unrelaxed fragments, in the DFT code (21 atoms): 54 s on 16 vCPUs (AMD EPYC)."]}